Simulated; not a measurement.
{"material": "amorphous Al₆₀Ca₂₆Ba₈Si₆ oxide", "family": "silicate glasses and oxynitrides", "design": {"base": "Al", "second": "Si", "second_percent": 6, "third": "Ca", "third_percent": 26, "fourth": "Ba", "fourth_percent": 8, "nitrogen": 0}, "nominal_atomic_percent": {"Al": 25.42, "Ba": 3.39, "Ca": 11.02, "O": 57.63, "Si": 2.54}, "method": "One cell of this glass, which learned potentials quenched from the melt and DFT then relaxed. One cell's values scatter about the glass's. Springs kept the hot anions from pairing. So fast a quench leaves more disorder than a real glass has, and the composition may really crystallise or unmix. VASP then calculated the cells in r²SCAN+rVV10 at one k-point, without spin. A cell counts as relaxed if no force is over 0.15 eV/Å. A learned potential proposes how the ions follow a strain or a field, and directions in which it slides are pinned. That can leave one cell's modulus a fifth too high. The moduli are Voigt's averages, an upper bound. Neighbours are counted within 1.32 times the cation's usual distance to its three nearest anions, and their means are over the cations. The mean bond length averages each kind of bond's median. The formation energy is from the elements' crystals and molecules, whose runs had their own cutoff and k-meshes, with no correction. The electrons' responses are plain r²SCAN's. The spectrum is of independent electrons on a finer mesh, with the empty bands raised by HSE06's shift. Tauc's line is fitted where α is 30,000 to 200,000 per cm, and no gap is given where it ends well below the cells' lowest transitions. The index is at 633 nm, from ε∞ in a finite field, with that spectrum's dispersion.", "check_against_measurements": {"summary": "Against measurements on dense films and bulk glasses of oxides and oxynitrides, this method's mean error, and its root-mean-square error in a change, were: density 1% low and 5% (45 cases); Young's modulus 18% low and 21% (29 cases); index 1% high and 3% (34 cases); dielectric constant κ 3% low and 37% (76 cases); Tauc gap 13% low and 23% (31 cases, and 1 with no value). Over amorphous materials of all sorts, they were 1% high and 2% for 50 bond lengths, and 1% high and 13% for 53 coordination numbers. No formation energy or thermal conductivity was compared.", "properties": {"density": {"bar": "met", "least_change_taken_as_resolved": "12%"}, "Young's modulus": {"bar": "missed, with an error in a change of 21% (23% among films), against a bar of 11% and 64% for predicting no change", "least_change_taken_as_resolved": "26%"}, "refractive index": {"bar": "missed, with an error in a change of 4.1% among films, against a bar of 3.5% and 19% for predicting no change", "least_change_taken_as_resolved": "7%"}, "dielectric constant κ": {"bar": "missed, with an error in a change of 37% (45% among films), against a bar of 15% and 90% for predicting no change", "least_change_taken_as_resolved": "45%"}, "Tauc gap": {"bar": "missed, with an error in a change of 23%, against a bar of 9% and 39% for predicting no change", "least_change_taken_as_resolved": "26%"}, "mean bond length": {"bar": "missed, with an error in a change of 2.7% among films, against a bar of 2% and 22% for predicting no change", "least_change_taken_as_resolved": "4%"}, "mean coordination number": {"bar": "missed, with an error in a change of 13% (15% among films), against a bar of 10% and 69% for predicting no change", "least_change_taken_as_resolved": "17%"}}}, "atoms_in_the_cell": {"Al": 24, "Ba": 3, "Ca": 11, "O": 56, "Si": 3}, "density_g_per_cm3": 3.092, "youngs_modulus_gpa": 78.307, "mean_coordination": 4.878, "mean_bond_length_angstrom": 2.091, "formation_energy_ev_per_atom": -3.217, "static_dielectric_constant": 9.734, "refractive_index": 1.668, "tauc_gap_ev": 5.31, "bulk_modulus_gpa": 67.554, "shear_modulus_gpa": 29.961, "electronic_dielectric_constant": 2.729, "hse06_gap_between_levels_at_gamma_ev": 4.229, "failures": [], "structure_from_the_learned_potential": {"cubic_cell_side_angstrom": 11.024, "positions_angstrom": {"Al": [[1.152, 2.736, 2.496], [9.215, 9.0, 8.614], [4.081, 1.742, 1.82], [4.674, 10.656, 7.953], [3.91, 9.734, 2.67], [10.941, 4.754, 8.87], [4.485, 6.477, 8.176], [5.075, 4.071, 5.972], [2.282, 5.329, 1.622], [7.042, 2.936, 2.425], [9.233, 1.126, 2.737], [8.163, 3.408, 9.226], [1.477, 7.671, 2.489], [5.256, 10.567, 11.006], [8.148, 2.827, 5.388], [7.599, 0.685, 7.801], [6.909, 1.687, 10.787], [5.105, 4.79, 2.803], [8.682, 6.19, 9.356], [5.075, 8.186, 5.851], [1.88, 5.497, 7.6], [2.4, 3.095, 5.641], [8.668, 10.36, 0.285], [3.132, 5.966, 4.7]], "Ba": [[5.566, 0.775, 4.943], [4.0, 2.958, 9.181], [9.038, 8.988, 4.252]], "Ca": [[0.164, 2.383, 10.881], [0.467, 10.533, 2.122], [10.663, 1.449, 5.719], [2.206, 8.818, 6.674], [6.624, 8.214, 9.406], [8.633, 6.277, 2.195], [7.875, 6.016, 6.253], [5.934, 5.387, 0.191], [10.942, 5.13, 5.005], [10.934, 7.783, 10.999], [3.278, 8.204, 10.569]], "O": [[2.272, 4.91, 5.913], [6.764, 3.844, 5.693], [10.93, 9.392, 8.684], [7.0, 10.832, 10.882], [8.905, 8.902, 10.376], [3.89, 4.668, 1.477], [2.374, 1.951, 1.465], [5.097, 6.631, 2.671], [8.056, 4.885, 8.327], [9.264, 6.403, 4.408], [7.88, 2.015, 1.209], [5.28, 2.785, 2.686], [4.416, 9.733, 6.487], [10.338, 6.021, 9.91], [2.279, 9.15, 2.903], [8.091, 10.063, 7.89], [4.831, 6.713, 9.861], [1.958, 6.927, 0.914], [3.237, 0.6, 8.166], [4.475, 9.453, 1.036], [5.861, 0.84, 7.701], [5.134, 9.085, 3.776], [6.609, 3.405, 10.251], [7.963, 1.638, 9.24], [4.607, 4.867, 7.479], [10.218, 0.265, 3.995], [5.636, 7.506, 7.392], [4.482, 4.874, 4.474], [1.536, 2.318, 6.977], [4.063, 0.406, 2.936], [5.003, 1.304, 0.254], [3.502, 7.468, 5.416], [7.965, 2.128, 3.711], [4.057, 2.642, 5.9], [0.144, 5.592, 7.302], [0.947, 4.232, 1.585], [9.943, 3.416, 9.427], [8.233, 1.35, 6.325], [10.221, 0.138, 10.741], [10.835, 8.113, 2.239], [2.747, 6.978, 8.047], [7.728, 6.46, 10.77], [1.448, 2.873, 4.212], [10.703, 1.87, 2.021], [1.996, 6.157, 3.358], [1.689, 4.41, 9.007], [4.832, 9.788, 9.47], [7.361, 8.045, 2.523], [6.442, 7.431, 4.94], [0.919, 0.837, 9.083], [9.703, 3.488, 5.509], [6.889, 4.681, 2.32], [1.366, 9.69, 10.793], [8.934, 10.573, 1.97], [8.6, 7.451, 8.114], [1.188, 10.809, 6.599]], "Si": [[0.36, 10.486, 9.812], [6.041, 7.748, 3.355], [1.748, 0.85, 7.639]]}}, "structure_relaxed_by_dft": {"cubic_cell_side_angstrom": 11.003, "positions_angstrom": {"Al": [[1.135, 2.735, 2.487], [9.195, 8.98, 8.591], [4.06, 1.743, 1.814], [4.674, 10.645, 7.939], [3.894, 9.714, 2.67], [10.931, 4.738, 8.853], [4.485, 6.475, 8.153], [5.066, 4.066, 5.955], [2.272, 5.321, 1.617], [7.025, 2.931, 2.43], [9.193, 1.127, 2.716], [8.152, 3.397, 9.225], [1.468, 7.657, 2.489], [5.239, 10.535, 10.993], [8.138, 2.823, 5.384], [7.586, 0.689, 7.801], [6.893, 1.675, 10.779], [5.09, 4.775, 2.789], [8.664, 6.172, 9.335], [5.073, 8.178, 5.825], [1.885, 5.494, 7.582], [2.392, 3.091, 5.628], [8.649, 10.325, 0.286], [3.125, 5.955, 4.693]], "Ba": [[5.563, 0.777, 4.929], [4.011, 2.951, 9.149], [9.013, 8.975, 4.229]], "Ca": [[0.189, 2.374, 10.857], [0.462, 10.52, 2.127], [10.644, 1.441, 5.694], [2.224, 8.815, 6.671], [6.615, 8.2, 9.387], [8.631, 6.266, 2.182], [7.865, 6.015, 6.245], [5.921, 5.384, 0.193], [10.925, 5.125, 4.991], [10.915, 7.757, 10.98], [3.267, 8.177, 10.53]], "O": [[2.267, 4.9, 5.898], [6.755, 3.835, 5.685], [10.909, 9.371, 8.658], [6.982, 10.8, 10.869], [8.896, 8.874, 10.352], [3.873, 4.65, 1.462], [2.35, 1.939, 1.453], [5.081, 6.615, 2.643], [8.038, 4.866, 8.313], [9.253, 6.406, 4.405], [7.87, 1.998, 1.225], [5.262, 2.785, 2.681], [4.427, 9.728, 6.467], [10.322, 6.008, 9.885], [2.262, 9.138, 2.91], [8.045, 10.036, 7.895], [4.832, 6.704, 9.838], [1.948, 6.919, 0.912], [3.228, 0.592, 8.151], [4.457, 9.415, 1.038], [5.849, 0.869, 7.711], [5.122, 9.063, 3.776], [6.604, 3.395, 10.249], [7.958, 1.627, 9.242], [4.593, 4.867, 7.455], [10.194, 0.264, 3.976], [5.637, 7.506, 7.372], [4.476, 4.866, 4.459], [1.529, 2.324, 6.966], [4.052, 0.407, 2.929], [4.996, 1.298, 0.262], [3.498, 7.451, 5.415], [7.94, 2.113, 3.717], [4.048, 2.636, 5.892], [0.146, 5.581, 7.287], [0.928, 4.234, 1.582], [9.931, 3.407, 9.42], [8.226, 1.35, 6.326], [10.197, 0.129, 10.726], [10.799, 8.09, 2.24], [2.745, 6.976, 8.042], [7.721, 6.447, 10.756], [1.447, 2.862, 4.198], [10.663, 1.878, 2.01], [1.99, 6.143, 3.35], [1.701, 4.404, 8.992], [4.821, 9.767, 9.451], [7.348, 8.028, 2.5], [6.433, 7.398, 4.917], [0.909, 0.838, 9.061], [9.695, 3.481, 5.477], [6.879, 4.675, 2.323], [1.369, 9.668, 10.775], [8.901, 10.54, 1.97], [8.585, 7.432, 8.092], [1.184, 10.787, 6.573]], "Si": [[0.361, 10.463, 9.793], [6.026, 7.727, 3.335], [1.741, 0.852, 7.62]]}}, "run_times": ["melt and quench on the learned potential PET-MAD-S 1.6 (with VASP's single points, to correct its pressure), 6 runs (97 to 102 atoms): 6,918 to 9,320 s each on 4 vCPUs (AMD EPYC).", "r²SCAN+rVV10 relaxation in VASP, 6 runs (97 to 102 atoms): 295 to 727 s each on 16 vCPUs (AMD EPYC, Intel Xeon).", "r²SCAN response to a field in VASP, 4 runs (97 to 102 atoms): 1,169 to 1,685 s each on 16 vCPUs (AMD EPYC, Intel Xeon).", "r²SCAN+rVV10 force constants in VASP, 4 runs (97 to 102 atoms): 790 to 899 s each on 16 vCPUs (AMD EPYC).", "r²SCAN+rVV10 elastic constants in VASP, 6 runs (97 to 102 atoms): 704 to 1,203 s each on 16 vCPUs (AMD EPYC, Intel Xeon).", "HSE06 levels in VASP, 4 runs (97 to 102 atoms): 192 to 406 s each on 16 vCPUs (AMD EPYC, Intel Xeon).", "r²SCAN optical spectrum in VASP, 4 runs (97 to 102 atoms): 482 to 872 s each on 16 vCPUs (AMD EPYC, Intel Xeon)."]}